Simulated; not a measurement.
{"formula": "Al0.883Ga0.117N", "space_group": "P6_3mc", "property": "random alloy", "of": {"alloy": "Al1-xGaxN", "x": 0.117}, "method": {"name": "r²SCAN on a special quasirandom cell of 120 atoms, at 0 K and without the entropy of mixing; the gap is HSE06's without spin–orbit coupling, self-consistent on one k-point, plus what a dense mesh adds in the end members, and with degenerate band edges averaged", "program": "The DFT code, and icet 4.0 for the arrangement", "known_error": "In our tests on 14 alloys of tetrahedral semiconductors, the gap (with spin–orbit coupling, where that was calculated) was on average 0.2 eV narrower than the measured one (mostly at low temperature); two nitrides' bowing was on average 0.4 eV too small; and six alloys' interaction parameters lay on average 0.03 eV from those fitted to phase diagrams, usually above."}, "notes": ["The distances are means over each shared site's 4 nearest atoms.", "The formation energy is relative to fcc Al, α-Ga and N₂ molecules.", "Our list of phases has no other structure of this formula, so none was compared."], "values": {"band_gap_eV": 5.25, "band_gap_with_spin_orbit_eV": 5.25, "gap_type": "direct", "valence_top_at": "Γ", "conduction_bottom_at": "Γ", "bowing_at_this_x_eV": 0.64, "end_members_gaps_in_this_structure_eV": {"AlN": 5.6, "GaN": 3.2}, "mixing_energy_meV_per_atom": 1.8, "interaction_parameter_eV_per_shared_site": 0.035, "formation_energy_eV_per_atom": -1.515, "density_g_per_cm3": 3.63, "volume_Å3_per_atom": 10.52, "volume_above_vegards_law_percent": 0.0, "mean_nearest_neighbour_distances_Å": {"Al–N": 1.89, "Ga–N": 1.94}}, "structure": {"cell": {"a": 3.115, "c": 5.007}, "sites": [[{"Al": 0.883, "Ga": 0.117}, "2b", "1/3", "2/3", 0], ["N", "2b", "1/3", "2/3", 0.3807]], "relaxed_in": "r²SCAN", "starting_structure": "one between the relaxed AlN and GaN, both begun in the structure of AlN, which is a measured one from the Crystallography Open Database"}, "ground_state": {"method": "r²SCAN", "program": "dft", "energy_above_hull_meV_per_atom": 2}, "notes_on_the_results": {"notes": ["The structure is the supercell's average, in AlN's symmetry, and the atoms lie up to 0.07 Å from its sites. A learned potential took the relaxation's first steps, and DFT finished it."]}, "run_times": {"this_property": ["r²SCAN single point, 6 runs (4 atoms): from 3 s (240 k-points) to 11 s (320 k-points, spin-polarised) on 4 vCPUs, summing to 37 s.", "r²SCAN relaxation, 2 runs (4 atoms): 9 s (245 k-points, 3 steps) and 13 s (320 k-points, 4 steps) on 4 vCPUs (Intel Xeon).", "r²SCAN relaxation (120 atoms, 2×2×2 k-mesh, 4 steps): 3.7 min on 16 vCPUs (Intel Xeon).", "r²SCAN single point with band energies, 6 runs (4 atoms): from 1 s (30 k-points, bands at 1 k-point) to 8 s (320 k-points, bands at 129 k-points) on 4 vCPUs, summing to 21 s.", "r²SCAN single point with band energies (120 atoms, 1 k-point, bands at 1 k-point): 31 s on 16 vCPUs (Intel Xeon).", "The learned potential PET-MAD, relaxations of the shaken end members, with the choice of their supercell (120 atoms): 29 s on 4 vCPUs (Intel Xeon).", "HSE06 single point with band energies, 4 runs (4 atoms, bands at 1 k-point): from 4 s (30 k-points) to 8 s (245 k-points) on 16 vCPUs (AMD EPYC), summing to 26 s.", "icet and the learned potential PET-MAD, search for a special quasirandom structure, and its relaxation to start DFT from (120 atoms): 21 s on 4 vCPUs (AMD EPYC).", "r²SCAN+SOC single point with band energies, 2 runs (4 atoms, 30 k-points, bands at 1 k-point): 3 to 9 s each on 4 vCPUs.", "HSE06 single point with unfolded bands (120 atoms, 1 k-point, bands at 1 k-point): 3.0 min on 16 vCPUs (AMD EPYC).", "Together these used 2.2 vCPU-hours.", "Its runs, timed or not, include those on its pure end members."]}}